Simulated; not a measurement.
{"formula": "Sr2NiGe2", "space_group": "C2/m", "property": "electric field gradients and quadrupole couplings", "method": {"name": "r²SCAN", "program": "our DFT code", "known_error": "In our tests on 74 crystals, 83 quadrupole couplings of various elements lay typically 10% from the measured ones, and within 25% four times in five, though small ones can be far off."}, "notes": ["The gradients are for atoms at rest. Vzz is the tensor's principal value of largest size. A coupling is the size of eQVzz/h, for the isotope's tabulated quadrupole moment Q (Stone, IAEA, INDC(NDS)-0833, 2021). A site's number counts its element's sites in the structure's order.", "The gradient at Ni is less sure than the known error says. In our repeats of gradients over 0.3 × 10²¹ V/m² that passed our other checks, our DFT code's and VASP's sizes differed by over a quarter at 17 of 48 sites of Ni and 12 of 44 of Ir, against 4% of all others."], "caution": "Some of these results are doubtful; see the notes after them.", "values": {"sites": {"Sr1": {"Vzz_1e21_V_per_m2": 2.92, "asymmetry": 0.56, "isotope": "87Sr", "quadrupole_coupling_size_MHz": 21.5, "highest_NQR_line_MHz": 3.49}, "Sr2": {"Vzz_1e21_V_per_m2": -2.66, "asymmetry": 0.1, "isotope": "87Sr", "quadrupole_coupling_size_MHz": 19.7, "highest_NQR_line_MHz": 3.27}, "Ni": {"Vzz_1e21_V_per_m2": -0.97, "asymmetry": 0.62, "isotope": "61Ni", "quadrupole_coupling_size_MHz": 3.78, "highest_NQR_line_MHz": 2.01}, "Ge1": {"Vzz_1e21_V_per_m2": 9.07, "asymmetry": 0.16, "Vzz_axis": "at 77° to its shortest bond (to Ni)", "isotope": "73Ge", "quadrupole_coupling_size_MHz": 43.0, "highest_NQR_line_MHz": 7.15}, "Ge2": {"Vzz_1e21_V_per_m2": 8.96, "asymmetry": 0.23, "Vzz_axis": "along c (towards a neighbouring Ge)", "isotope": "73Ge", "quadrupole_coupling_size_MHz": 42.5, "highest_NQR_line_MHz": 7.04}}}, "structure": {"cell": {"a": 11.754, "b": 4.332, "c": 10.831, "beta": 118.74}, "sites": [["Sr", "4i", -0.0002, 0, 0.3376], ["Sr", "4i", 0.1873, 0, 0.1082], ["Ni", "4i", 0.2895, 0, 0.652], ["Ge", "4i", 0.3072, 0, 0.4349], ["Ge", "4i", 0.4984, 0, 0.1226]], "relaxed_in": "r²SCAN", "starting_structure": "a guess, made by putting other elements into a structure that a learned potential had relaxed, and scaling its cell"}, "ground_state": {"method": "r²SCAN", "program": "our DFT code", "energy_above_hull_meV_per_atom": 93, "magnetic_order": "none"}, "notes_on_the_results": {"notes": ["By Löwdin's projections, Ge1's p orbital along the axis of Vzz holds 0.92 electrons, and the two across it 1.05 each on average; Ge2's p orbital along the axis of Vzz holds 0.87 electrons, and the two across it 1.10 each on average. These counts move charge from anions to cations, so they compare only between sites with like neighbours, and to about 0.03 electron. In our tests such counts followed large changes of a gradient, but not always those of about 10%.", "At Sr1, Sr2 and Ni, a coarser mesh of k-points may change the gradient by up to a quarter, or by 0.04 × 10²¹ V/m² where it is small."]}, "run_times": {"this_property": ["Our DFT code, r²SCAN single point with electric field gradients, 2 runs (10 atoms): 20 s (810 k-points) and 46 s (1,680 k-points) on 16 vCPUs (AMD EPYC).", "Our DFT code, r²SCAN single point (10 atoms, 432 k-points): 20 s on 16 vCPUs (AMD EPYC).", "Together these used 23 vCPU-minutes."]}}